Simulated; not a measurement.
{"material": "amorphous In₆₇Sn₁₈Zn₉Al₆ oxide", "nominal_atomic_percent": {"Al": 2.36, "In": 26.33, "O": 60.71, "Sn": 7.07, "Zn": 3.54}, "how_its_cells_were_made": "The learned potential PET-MAD-S 1.6 cooled 6 melts of about 99 atoms (starting temperature 3100 to 3600 K) at 68 to 220 K/ps, with its pressure corrected to DFT's, to 45% of their starting temperature, and then to 300 K in a few ps. VASP, in r²SCAN+rVV10 without spin, then relaxed each glass's atoms and volume at 0 K. Springs kept the hot anions from pairing. So fast a quench leaves more disorder than a real glass has, and the composition may really crystallise or unmix.", "cell": "Number 3 of 6. One cell's values scatter about the glass's.", "atoms_in_the_cell": {"Al": 2, "In": 26, "O": 60, "Sn": 7, "Zn": 4}, "structure": {"method": "A learned potential's quench, last relaxed in r²SCAN+rVV10 by our DFT code.", "cubic_cell_side_angstrom": 10.807, "positions_angstrom": {"Al": [[0.78, 2.82, 5.53], [2.16, 3.99, 2.22]], "In": [[8.96, 4.48, 7.01], [9.58, 2.35, 2.42], [3.55, 4.55, 10.11], [4.24, 3.01, 4.0], [7.09, 4.65, 4.4], [2.94, 7.13, 4.64], [0.44, 10.04, 0.34], [4.67, 6.26, 1.79], [5.58, 0.79, 9.77], [1.47, 6.98, 1.75], [3.76, 7.88, 9.75], [2.82, 10.62, 9.16], [7.11, 4.32, 1.43], [0.23, 1.66, 8.17], [3.99, 9.62, 1.79], [7.49, 6.3, 9.28], [3.46, 2.33, 7.29], [8.39, 2.57, 9.92], [1.51, 5.29, 7.06], [6.66, 1.01, 2.65], [10.2, 5.56, 3.86], [6.8, 9.13, 0.7], [7.13, 7.84, 3.98], [9.19, 7.66, 6.54], [10.71, 4.59, 10.37], [0.31, 7.39, 9.06]], "O": [[4.73, 9.67, 8.94], [5.64, 1.09, 4.51], [9.04, 7.2, 3.03], [0.12, 8.64, 1.78], [3.07, 8.97, 5.77], [0.95, 7.14, 3.95], [10.78, 6.54, 0.19], [10.35, 1.69, 6.16], [2.56, 9.5, 0.26], [0.75, 5.01, 2.33], [2.8, 2.32, 2.48], [5.13, 6.94, 8.37], [6.69, 2.15, 8.6], [2.54, 2.09, 5.13], [2.03, 3.78, 0.42], [9.38, 0.94, 9.14], [5.33, 4.82, 0.37], [7.8, 0.29, 6.71], [10.28, 2.79, 0.49], [3.4, 7.74, 2.74], [3.75, 1.72, 9.35], [8.67, 5.94, 5.41], [5.05, 3.35, 6.03], [3.0, 6.41, 0.3], [9.42, 6.31, 8.22], [5.86, 6.11, 5.27], [8.84, 8.99, 4.9], [7.68, 2.16, 1.13], [3.45, 4.87, 3.07], [4.81, 0.69, 6.89], [0.14, 4.52, 5.63], [10.11, 9.8, 7.07], [6.53, 6.11, 2.71], [10.01, 9.06, 9.76], [1.9, 0.36, 7.33], [0.6, 0.68, 1.88], [0.56, 7.45, 6.71], [9.92, 3.51, 8.61], [5.32, 0.31, 1.05], [2.01, 8.64, 8.57], [6.97, 4.99, 7.78], [8.63, 0.87, 3.6], [1.4, 5.54, 9.05], [3.36, 10.57, 3.55], [6.08, 3.25, 3.07], [6.56, 9.48, 2.74], [8.72, 4.22, 3.0], [7.68, 8.38, 7.9], [8.29, 4.66, 10.53], [5.02, 8.12, 0.64], [3.91, 4.28, 8.17], [1.13, 0.81, 9.91], [0.4, 2.53, 3.78], [5.82, 8.88, 5.52], [3.25, 5.8, 6.11], [0.54, 10.29, 4.69], [1.53, 3.12, 7.24], [7.29, 10.42, 10.01], [7.84, 3.16, 5.77], [7.77, 7.45, 0.11]], "Sn": [[6.52, 1.87, 6.55], [4.54, 10.34, 5.22], [8.63, 10.04, 8.57], [1.68, 0.93, 3.56], [5.13, 5.37, 6.98], [1.3, 9.37, 6.64], [9.34, 0.14, 5.36]], "Zn": [[5.75, 8.66, 7.49], [10.43, 8.63, 3.66], [1.34, 2.0, 0.56], [9.33, 7.35, 1.16]]}}, "density": {"method": "The volume that VASP's r²SCAN+rVV10 gave after the learned potential's quench.", "known_error": "It was 4% from the measured density (root mean square) in 45 oxide glasses and dense films.", "g_per_cm3": 6.7}, "thermal_conductivity": {"method": "Calculated by the harmonic theory of Allen and Feldman, in r²SCAN+rVV10 without spin, by our plane-wave PAW DFT code. That relaxed the cell's atoms again at its volume, to 0.003 eV/Å, and found its force constants by perturbation theory, at 500 eV and Γ. They were interpolated to 4×4×4 wavevectors, with the long-ranged forces of the Born charges. A mode's diffusivity sums its couplings to the others by the heat flux, and we gave that sum's delta function a Gaussian's standard deviation of 1 meV, which is four spacings of the lower half of the modes. The modes have Bose–Einstein statistics, and the structure is frozen at every temperature. Anharmonicity, the long free paths of sound waves, any electrons' heat and a film's interfaces are left out.", "known_error": "It usually reads low, and it failed its check on films. For about 55 bulk oxide glasses at room temperature, it gave a median 0.8 of the measured value, and 0.65 to 1.1 for eight in ten. About a quarter of those were measured as diffusivities, which we multiplied by our own heat capacities. For 19 oxide and nitride films the median was 0.8 too, but that range was 0.5 to 1.6, and it predicted the changes between one laboratory's films no better than assuming none. In–Zn and In–Ga–Zn oxides read 0.45 to 0.75, and no oxide of Hf or Zr could be checked. Other temperatures are nearly unchecked, and the cold values can be much lower still, as Si₃N₄'s was at 100 K.", "at_300_k_w_per_m_k": 0.833, "along_x_y_and_z_at_300_k_w_per_m_k": [0.856, 0.799, 0.843], "by_temperature_w_per_m_k": {"100 K": 0.455, "150 K": 0.606, "200 K": 0.711, "250 K": 0.783, "300 K": 0.833, "400 K": 0.892, "500 K": 0.924, "600 K": 0.943}}, "dielectric_response": {"method": "Perturbation theory in r²SCAN+rVV10 by our DFT code, on a shifted 2×2×2 mesh, with the ions' part from the harmonic modes at Γ. One soft mode can dominate that part in a cell.", "known_error": "These weren't themselves checked against measurements. In 356 oxide cells both constants were a median 2% above those of a method in VASP, whose static constant erred by about 25% against measured oxides. That one was 1.6 to 1.8 times too high for five of nine films with much La or Zr, and only 0.4 to 0.6 of the four highest measured constants, those of Nb₂O₅, SrTa₂O₆, LaLuO₃ and a bismuth borate.", "electronic_dielectric_constant": 4.45, "static_dielectric_constant": 15.6, "mean_born_charges_e": {"Al": 2.77, "In": 3.3, "O": -2.14, "Sn": 4.09, "Zn": 2.14}}, "notes_on_the_results": {"remarks": ["1 of the 6 melts showed Bragg peaks at first, and ended amorphous only when cooled again, faster."]}, "run_times": ["r²SCAN+rVV10 relaxation, perturbation theory with a field and Allen–Feldman sums in our DFT code (99 atoms): 674 s on 16 vCPUs (AMD EPYC)."]}